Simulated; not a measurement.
{"step": "cyclo[C(CH2CH3)(SiI)CHCHCHCH]* → cyclo[C(CH2CH3)(Si)CHCHCHCH]* + I*", "face": "NiSi₂(111)", "about": "Part of a network of reactions for the thermal atomic layer deposition of NiSi2 on itself. The slab was cut from the crystal at rev-vdW-DF2's lattice (a = 5.437 Å), and is 10.9 Å thick, with its lowest 50% of atoms held and Si outermost. In rev-vdW-DF2 it had the lowest surface energy of 18 endings of 9 low-index faces that aren't polar, each in its smallest cell, at chemical potentials midway between those of the film's equilibria with its two neighbouring solids. In rev-vdW-DF2's tests of this slab with Cl, CO and an adatom, a finer k-mesh than the energies' moved an energy of adsorption by up to 0.02 eV (2.5%), a wider cell (where the site was the same) by 0.009 eV (1.1%), and more held layers by 0.01 eV (1.2%), where the percentages are of those energies' mean size.", "method": "Plane-wave PAW DFT in our DFT code. rev-vdW-DF2 made the structures and vibrations, from starts that learned potentials proposed, and r²SCAN+rVV10, optB88-vdW and RPBE are single points on those structures. optB88-vdW is close kin to rev-vdW-DF2, so their agreement shows little, and RPBE has no dispersion, so it binds large fragments too weakly. A star marks what is adsorbed. Each fragment is alone in its cell on a clean face, where a film that grows is crowded and rough. Energies are electronic, with no zero-point energy unless they say so. The slab is Ni36Si72, with its lowest 54 atoms held, in a cell of 1.15 nm² by 30 Å, with a dipole correction. Its k-mesh is 2×2 shifted for structures and 3×3 shifted for energies, which are extrapolated from a Gaussian smearing of 0.2 eV. Each energy had a search for lower electronic states. rev-vdW-DF2's also tested for a magnet, and the other methods have spin only where it found one. Wavenumbers are with the slab held still, so by the reduced mass the stretch of a bond to one of its atoms is too low, by up to about half where that atom is much the lighter. Reactants and products are each at their lowest found, and apart, from runs that aren't among those timed here. Atoms count as bonded within 1.22 times the sum of their covalent radii plus 0.1 Å, and hollows of different stacking aren't told apart.", "search": "The learned potential PET-MAD began 18 scans and 40 guesses with the bonds half made, and refined the lowest, which it also tried at 24 other places. Another learned potential climbed from 32 copies of the lowest tops. DFT tried 2 of the lowest paths, and a lower one may exist. Moves between sites and conformers are taken to be faster than the step. One calculator jumped between all these structures, which is the likely cause of any warning on its trajectory's energy.", "known_errors": ["Against 15 barriers of small molecules on Ru, Rh, Ir and NiAl, derived from measurements (three are those of functionals that match molecular beams, one of them RPBE), the mean absolute error was 0.41 eV (46% of the mean size) in rev-vdW-DF2, 0.50 (55%) in r²SCAN+rVV10, 0.35 (39%) in optB88-vdW and 0.16 (18%) in RPBE. On average rev-vdW-DF2 put the 7 from the gas 0.56 eV (77%) too low, the 5 splittings on the surface 0.29 eV (31%) too low and the 3 recombinations 0.28 eV (22%) too high. In rev-vdW-DF2, 29 differences between them of over 0.2 eV (0.87 on average) were 58% off, and 86% had the right sign. So rev-vdW-DF2 missed our pass mark (0.2 eV and 25%, with differences under 50% off and 85% right in sign). RPBE met it. Trends between faces are barely tested. No measured case had a halogen, a precursor or a large ligand, or was on Mo or a silicide.", "A random 162 steps were searched again on PET-MAD alone, about three times as hard and from another seed. In rev-vdW-DF2 its top was over 0.1 eV lower (about 14% of a typical barrier) in 24, and that much higher in 11. Only 10 of the lower ones were converged saddles that lead to the products, and those were at most 0.5 eV lower.", "As a test of the program alone, VASP made r²SCAN+rVV10 single points on the same structures for 1099 steps of smaller fragments without spin. Its barriers differed from our DFT code's by a mean 0.004 eV (0.6% of their mean size), and by at most 0.03."], "outcome": "The top is a saddle that was converged on DFT's forces, with a negative curvature along its mode. DFT relaxations from its two sides gave the structures before and after it. Those could stop at 0.05 eV/Å, so either may be a shelf and no true minimum.", "top_above_the_reactants_eV": {"rev-vdW-DF2": 0.16, "r²SCAN+rVV10": 0.2, "optB88-vdW": 0.15, "RPBE": 0.15, "range": "0.05 eV, 30% of their mean size (0.05 eV without RPBE)"}, "reaction_energy_eV": {"rev-vdW-DF2": 0.01, "r²SCAN+rVV10": -0.03, "optB88-vdW": -0.01, "RPBE": -0.08, "range": "0.09 eV, of values near zero (0.04 eV without RPBE)", "signs": "too near zero to tell"}, "rates": {"about": "By transition-state theory, at kT/h over the highest in free energy of the top and the two sides, with no tunnelling, diffusion or count of equivalent paths. Where two fragments meet, a constant is per site, and is to be multiplied by both coverages. The adsorbate's atoms vibrate harmonically on a rigid slab, with imaginary modes and those under 50 cm⁻¹ raised to that, which understates the entropy of what is loosely bound.", "°C": [200, 300, 400], "forward": {"rev-vdW-DF2_zero_point_change_to_the_top_eV": -0.01, "rev-vdW-DF2_prefactor_over_the_top_at_300_°C_per_s": "2.0e+12", "log10_rate_constant_per_s": {"rev-vdW-DF2": [10.7, 11.0, 11.2], "r²SCAN+rVV10": [10.3, 10.6, 10.9], "optB88-vdW": [10.8, 11.1, 11.3], "RPBE": [10.8, 11.1, 11.3], "range": [0.5, 0.5, 0.4], "range_without_RPBE": [0.5, 0.5, 0.4]}}, "backward": {"rev-vdW-DF2_zero_point_change_to_the_top_eV": -0.01, "rev-vdW-DF2_prefactor_over_the_top_at_300_°C_per_s": "2.3e+12", "log10_rate_constant_per_s": {"rev-vdW-DF2": [10.8, 11.1, 11.3], "r²SCAN+rVV10": [10.0, 10.4, 10.7], "optB88-vdW": [10.7, 11.0, 11.2], "RPBE": [10.0, 10.4, 10.7], "range": [0.8, 0.7, 0.6], "range_without_RPBE": [0.8, 0.7, 0.6]}}}, "in_rev-vdW-DF2": {"apart": {"cyclo[C(CH2CH3)(SiI)CHCHCHCH]*": "Si to 1 Ni and 2 Si; C to 1 Si (×2)", "cyclo[C(CH2CH3)(Si)CHCHCHCH]*": "Si to 1 Ni and 2 Si; C to 1 Si (×2)", "I*": "I to 1 Si"}, "along_the_path": {"before": {"eV_against_the_top_on_the_structures_mesh": -0.17, "parting_Si9–I10_Å": 2.56, "bonded": "Si to 1 Ni and 2 Si; C to 1 Si (×2)"}, "top": {"eV_against_the_top_on_the_structures_mesh": 0.0, "parting_Si9–I10_Å": 3.06, "bonded": "Si to 1 Ni and 2 Si; I to 1 Si; C to 1 Si (×2)"}, "after": {"eV_against_the_top_on_the_structures_mesh": -0.18, "parting_Si9–I10_Å": 4.2, "bonded": "Si to 1 Ni and 2 Si; I to 1 Si; C to 1 Si (×2)"}}, "at_the_top": {"bonds_to_the_slab_Å": {"Si9–Si(s)": [2.35, 2.42], "Si9–Ni(s)": [2.37], "I10–Si(s)": [2.77], "C11–Si(s)": [1.98], "C13–Si(s)": [2.02]}, "own_bonds_Å": {"C1–C5": 1.53, "C5–C8": 1.54, "C8–Si9": 1.97, "Si9–I10": 3.06, "C8–C11": 1.56, "C11–C13": 1.59, "C13–C15": 1.49, "C8–C17": 1.5, "C15–C17": 1.34}, "bader_charge_e": -1.11, "bader_charges_e": {"C1": 0.01, "C5": 0.06, "C8": -0.54, "Si9": 0.79, "I10": -0.36, "C11": -0.56, "C13": -0.51, "C15": -0.04, "C17": -0.06}, "work_function_eV": {"clean": 4.74, "with_it": 4.35}, "d_band_centre_of_the_bonded_atoms_when_clean_eV": -2.67, "largest_move_of_a_slab_atom_Å": 0.28, "wavenumbers_cm-1": "49i 40 77 82 94 112 145 160 179 211 244 288 297 335 350 415 456 550 614 684 744 751 778 820 851 911 930 994 1001 1034 1055 1072 1077 1098 1128 1176 1210 1258 1304 1320 1363 1427 1444 1445 1571 2893 2905 2914 2924 2945 2985 3007 3070 3092", "structure_Å": "C1 0.00 0.00 3.25; H2 -0.87 -0.02 2.57; H3 -0.22 -0.68 4.09; H4 0.86 -0.42 2.71; C5 0.28 1.41 3.76; H6 -0.59 1.78 4.33; H7 1.13 1.40 4.46; C8 0.61 2.44 2.66; Si9 -0.88 2.68 1.39; I10 -3.31 4.01 2.68; C11 1.91 2.11 1.86; H12 2.46 1.32 2.40; C13 2.81 3.42 1.90; H14 3.82 3.16 2.28; C15 2.07 4.32 2.81; H16 2.44 5.30 3.09; C17 0.88 3.82 3.20; H18 0.16 4.33 3.84; Ni(s) -0.30 2.28 -0.87; Si(s) -2.28 1.20 0.10; Si(s) -0.43 4.55 0.04; Si(s) -4.19 4.47 0.10; Si(s) 1.63 1.31 0.06; Si(s) 3.33 4.31 0.16"}}, "run_times": ["a search for a fragment's poses with the learned potential PET-MAD (126 atoms): 465 s on 16 vCPUs (AMD EPYC).", "a search for a step's saddles with the learned potential PET-MAD (126 atoms): 1,351 s on 16 vCPUs (Intel Xeon).", "rev-vdW-DF2 search for a saddle and its ends in our DFT code, with the learned potential PET-MAD choosing the steps (126 atoms): 1,311 s on 16 vCPUs (AMD EPYC).", "rev-vdW-DF2 relaxation of a slab in our DFT code (108 atoms): 33 s on 16 vCPUs (AMD EPYC).", "rev-vdW-DF2 single point on a slab in our DFT code, with a search for lower electronic states, 3 runs (108 to 126 atoms): 26 to 428 s each on 16 vCPUs (AMD EPYC).", "r²SCAN+rVV10 single point on a slab in our DFT code, with a search for lower electronic states, 2 runs (108 to 126 atoms): 154 to 394 s each on 16 vCPUs (AMD EPYC).", "optB88-vdW single point on a slab in our DFT code, with a search for lower electronic states, 2 runs (108 to 126 atoms): 47 to 101 s each on 16 vCPUs (AMD EPYC, Intel Xeon).", "RPBE single point on a slab in our DFT code, with a search for lower electronic states, 2 runs (108 to 126 atoms): 34 to 116 s each on 16 vCPUs (AMD EPYC, Intel Xeon).", "searches for saddles and their ends with a learned potential, and not DFT (126 atoms): 25 s on one shared H100.", "rev-vdW-DF2 force constants of an adsorbate by finite differences in our DFT code, 3 runs (126 atoms): 795 to 2,215 s each on 16 vCPUs (AMD EPYC, Intel Xeon)."]}